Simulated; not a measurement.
{"formula": "Sr2CaAg9", "space_group": "R-3m", "property": "orbital make-up of the electronic states", "method": {"name": "r²SCAN, with Löwdin's projections of the states", "program": "our DFT code", "known_error": "In our tests on 61 crystals, our DFT code and VASP agreed within 0.05 eV on a centre and 1 point on a share nine times in ten, but another choice of orbitals often changes a share by 10 to 60% of itself, and typically moves a centre by 0.1 eV, or by 0.3 for an early metal's d and 0.7 for a metal's p."}, "notes": ["Our DFT code projects the states on free atoms' orbitals, made orthogonal by Löwdin's method, and our own script averages over energy, so counts and shares are approximate.", "A shell's centre is the mean energy of the middle 80% of its filled states, over all its element's atoms, and its marks are the means around their 10% and 90% points. Its count includes its share of the bonds, so a formally empty shell has one too.", "Energies are from the Fermi level, and states are counted down to −12 eV. A shell may have gaps between its marks, so its centre is a mean and needn't be a level. Weight in a distant band can pull a mark far out, and the centre too.", "Densities of states are of both spins, and are converged to about 5%, except beside narrow peaks and in dips. Those at the Fermi level are averaged over about 0.1 eV, so beside a steep edge they take in its tail.", "The empty d shells of Sr and Ca are projected on for the shares, and not for the counts.", "The d shells of Sr and Ca are wide enough to take in part of the neighbours' states, so their weight at the Fermi level can be too high."], "caution": "Some of these results are doubtful; see the notes after them.", "structure": {"cell": {"a": 5.722, "c": 28.262}, "sites": [["Sr", "6c", 0, 0, 0.1394], ["Ca", "3a", 0, 0, 0], ["Ag", "3b", 0, 0, 0.5], ["Ag", "6c", 0, 0, 0.3328], ["Ag", "18h", 0.1665, 0.8335, 0.2518]], "relaxed_in": "r²SCAN", "starting_structure": "a calculated one from the Alexandria database"}, "values": {"filled_shells": {"Ag 4d": {"electrons_per_atom": 9.9, "centre_eV": -4.94, "lower_mark_eV": -6.0, "upper_mark_eV": -3.8}}, "states_at_the_fermi_level_per_eV_per_atom": 0.34, "mean_states_per_eV_per_atom_in_ranges_from_the_fermi_level": {"−1.5 to 0 eV": 0.31, "−0.3 to 0 eV": 0.38, "0 to 0.3 eV": 0.4, "0 to 1.5 eV": 0.5}, "shares_at_the_fermi_level_percent": {"Sr 4d": 35, "Ag 4d": 9, "Ca 3d": 7, "the rest": 49}, "states_at_the_fermi_level_per_eV_per_atom_of_its_element": {"Sr 4d": 0.72, "Ca 3d": 0.31, "Ag 4d": 0.04}}, "ground_state": {"method": "r²SCAN", "program": "our DFT code", "energy_above_hull_meV_per_atom": 42, "magnetic_order": "none"}, "notes_on_the_results": {"notes": ["Within 1.5 eV of the Fermi level the density of states, per eV and atom and averaged over about 0.1 eV, is highest (0.59) at +0.80 eV. Within 1.5 eV of the Fermi level it is lowest (0.23) at −1.20 eV.", "The rest of the states lies in shells that aren't named, such as most elements' outer s, or in no orbital, as between the atoms. At the Fermi level it is so large that the named shells are a poor description. Most metals' empty p shells aren't projected on, so their neighbours' counts and shares take in part of that weight."]}, "run_times": {"this_property": ["Our DFT code, r²SCAN single point with density of states, 2 runs (12 atoms, 7×7×7 k-mesh, 14×14×14 k-mesh for the density of states): 46 to 79 s each on 16 vCPUs.", "Of these, the runs added for the analysis of the shells (methods run: r²SCAN) used 21 vCPU-minutes.", "Of these, the runs added for the analysis of the Fermi level (methods run: r²SCAN) used 12 vCPU-minutes.", "A calculation may also rest on runs that weren't added for it."]}}